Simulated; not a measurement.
{"formula": "Ag3MnBr7", "space_group": "Cm", "property": "plasma frequency and Fermi velocity", "method": {"name": "r²SCAN+U+rVV10 (U = 1.7 eV on Mn)", "program": "The DFT code and BoltzTraP2 26.3.1", "known_error": "In our tests on 28 metals, its plasma frequencies missed the measured ones by 13% in the median and were mostly too high, most of all in the magnets Fe and FeSn, at 1.7 and 2.6 times the measured."}, "notes": ["BoltzTraP2 interpolated the bands from 476 irreducible k-points. The sums over the Fermi surface are at 300 K, without spin–orbit coupling. The plasma frequency is Drude's, unscreened. All electrons are taken to have one mean free path λ, which isn't calculated. Correlations that make electrons heavier are left out.", "These figures depend on the U, and this method can leave a real Mott insulator metallic.", "These are the figures of the magnetic order that is given, and can change much with that order.", "The remaining notes are on the crystal's structure and ground state.", "r²SCAN+U+rVV10 can choose the wrong magnetic order, or give one to a crystal that really has none."], "caution": "The crystal's structure or ground state is in some doubt; see the notes after the results.", "values": {"plasma_frequency_eV": 1.02, "rms_fermi_velocity_1e5_m_per_s": 1.48, "resistivity_times_mean_free_path_1e-16_ohm_m2": 75.5, "lowest_plasma_frequency_eV": 0.91, "highest_plasma_frequency_eV": 1.16, "resistivity_times_mean_free_path_along_best_axis_1e-16_ohm_m2": 59.9, "resistivity_times_mean_free_path_along_worst_axis_1e-16_ohm_m2": 96.4, "spin_polarisation_of_current_percent": 33}, "structure": {"cell": {"a": 12.907, "b": 7.663, "c": 7.722, "beta": 121.89}, "sites": [["Ag", "2a", 0, 0, 0], ["Ag", "4b", -0.092, 0.2951, 0.4337], ["Mn", "2a", 0.5161, 0, -0.0482], ["Br", "2a", -0.0146, 0, 0.3553], ["Br", "2a", 0.395, 0, 0.1349], ["Br", "2a", 0.5978, 0, 0.7033], ["Br", "4b", -0.1388, 0.2437, 0.7338], ["Br", "4b", 0.1662, 0.2515, 0.1825]], "relaxed_in": "r²SCAN+U+rVV10 (U = 1.7 eV on Mn)", "starting_structure": "a calculated one from the Alexandria database"}, "ground_state": {"method": "r²SCAN+U+rVV10", "program": "dft", "energy_above_hull_meV_per_atom": 88, "magnetic_order": "ferromagnetic"}, "notes_on_the_results": {"notes": ["The plasma frequency is 1.16 eV at 14° from the normal to the ab plane, 0.98 along b and 0.91 at 14° from a, with a root mean square of 1.02.", "The resistivity times λ is 59.9 × 10⁻¹⁶ Ω m² at 7° from the normal to the ab plane, 78.9 along b and 96.4 at 7° from a, with a harmonic mean of 75.5.", "The mean plasma frequency is 0.83 eV for the majority spin and 0.59 eV for the minority spin, which add in squares. In these sums the two spins have 0.38 and 0.15 states per eV and atom, with root-mean-square velocities of 1.43 and 1.60 × 10⁵ m/s. With one relaxation time, the current's spin polarisation is 33%, in favour of the majority spin.", "The remaining notes are on the crystal's structure and ground state.", "The crystal's relaxation moved far from the starting structure.", "The crystal comes out as a metal with its U, which suits insulators: a U favours moments, and an order of charges or orbitals that would open a gap can be missed."]}, "run_times": {"this_property": ["r²SCAN+U+rVV10 single point with band energies, 5 runs (11 atoms, 294 k-points, spin-polarised): from 36 s (bands at 184 k-points) to 2.7 min (bands at 320 k-points) on 16 vCPUs, summing to 8.2 min.", "BoltzTraP2, band interpolation and Boltzmann transport, 3 runs (11 atoms, 9 bands): from 4 s (68 irreducible k-points) to 5 s (476 irreducible k-points) on 4 vCPUs (AMD EPYC), summing to 13 s.", "Together these used 2.2 vCPU-hours."]}}